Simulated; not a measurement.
{"formula": "Hf6CrAl2", "space_group": "P-62m", "property": "altermagnetism and spin splitting", "method": {"name": "r²SCAN", "program": "dft", "known_error": "Its classing of a given order agreed with a second analysis for all 137 antiferromagnets in our tests, so it is as sure as the calculated order and structure."}, "notes": ["The values leave out spin–orbit coupling.", "The remaining notes are on the crystal's structure and ground state.", "r²SCAN puts the magnetic metals Cr, Fe and Co too low in energy beside many of their compounds, so one that has been made can seem unstable, most of all where that element is among its competing phases.", "r²SCAN can give a metal moments that are too large, or that the real one lacks, and can choose the wrong order."], "structure": {"cell": {"a": 7.873, "c": 3.356}, "sites": [["Hf", "3f", 0.3892, 0, 0], ["Hf", "3g", 0.7368, 0, 0.5], ["Cr", "1a", 0, 0, 0], ["Al", "2d", "1/3", "2/3", 0.5]], "relaxed_in": "r²SCAN", "starting_structure": "a calculated one from the Alexandria database"}, "values": {"is_altermagnet": false, "largest_spin_moment_within_a_sphere_μB": 2.53}, "ground_state": {"method": "r²SCAN", "program": "dft", "energy_above_hull_meV_per_atom": 57, "magnetic_order": "antiferromagnetic"}, "notes_on_the_results": {"notes": ["In the calculated order, spins are opposed in all of the Cr–Cr pairs at 3.36 Å. The real crystal's pattern can be another.", "It isn't an altermagnet, since a translation takes one spin's atoms to the other's, which makes the two spins' bands the same at every k-point. None of the orders that were searched is one."]}}